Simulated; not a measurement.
{"subject": "Segregation of Zn in place of Sc to the Σ5 (310)[001] symmetric tilt boundary of Al3Sc (L12)", "series": ["Guests in place of Sc at the Σ5 (310)[001] symmetric tilt boundary of Al3Sc (L12), in which the guest changes", "Zn in place of Sc at the grain boundaries of Al3Sc (L12), in which the boundary changes"], "method": "Plane-wave PAW r²SCAN, at a cutoff of 360 eV, with no spin–orbit coupling, zero-point energy or entropy. The periodic cell has 176 sites and one guest for every 1.06 nm² of the boundary, 8.2 Å from its images. Its size is fixed, and its second boundary, whose atoms are held, is 14.6 Å away. The learned potential PET-MAD proposed forms at the boundary from 42 starts. r²SCAN relaxed 6 of those forms, mostly the likeliest to be lowest. The perfect crystal, in a cell of 108 sites, was searched likewise. Throughout, the perfect crystal included, the guest replaces one Sc atom. It may prefer another sort of site, which isn't compared here. A guest beside a vacancy wasn't tried, and a large one may lie lower there. Relaxations ran to 0.015 eV/Å, looser than the program's default, on 4 k-points with a Gaussian smearing of 0.25 eV. Each energy is a single point on 19 k-points, at a smearing of 0.15 eV, with a search for lower electronic states, extrapolated to no smearing. In those the program solves a few k-points and interpolates to the rest, which isn't its default, and the search's trials take a coarser mesh. The other cells' meshes are about as dense. The other methods are such single points on r²SCAN's lowest structures, scaled to their own volume of Al3Sc: PBEsol (300 eV, lengths × 0.9961) and RPBE (300 eV, lengths × 1.0128). Neighbours are an element's atoms up to 1.25 times as far as its nearest. A Bader charge is left out where the program warned that the basins are ill-defined. A segregation energy is a form's energy less that of the guest's lowest form in the perfect crystal, so a negative one means that the boundary binds it. Whether the guest would dissolve or precipitate isn't tested.", "known_errors": "In our tests on 6 cases in conducting compounds, twice the area moved the lowest segregation energy by 0.03 eV on average (3% of the mean size, and at most 0.05 eV), and the change in the work of separation by 0.02 eV on average (2% of the mean size, and at most 0.03 eV). Harder searches on other potentials found a form over 0.05 eV lower, in the bulk or at the boundary, in 1 of 20 random cases, and on the faces in 1 of 20. The wider cells were of NiAl, RuAl and TiN, the searches were in those, ZrN and TaN, and neither had a silicide or an antisite.", "lab_check": "Too few measurements could be compared to pass or fail our segregation energies in conducting compounds. Against the only one, a loosely measured free energy in NiAl, r²SCAN bound the guest too strongly, by 438% of the measured size.", "clean_boundary": {"method": "r²SCAN", "crystal": "L12", "sigma": 5, "disorientation_deg": 36.87, "energy_J_m2": 0.948, "excess_volume_A": 0.36, "work_of_separation_J_m2": 2.34, "roomiest_hole_radius_A": 2.33, "roomiest_hole_radius_in_the_bulk_A": 2.04, "repeat_in_coincidence_cells": 1, "found_by": "A search of 14,203 trials on interatomic potentials, ranked by the learned PET-MAD, varied the grains' slide, the boundary's number of atoms and its repeat, at the crystal's composition. r²SCAN relaxed the lowest candidates, and this is the lowest of those that ended soundly, or the simplest that ties with it."}, "in_the_perfect_crystal": [{"form": "in place of Sc", "r²SCAN": {"site_without_the_guest": {"neighbours": "12 Al at a mean 2.89 Å", "Voronoi_volume_A3": 17.1}, "guest_to_neighbours_A": {"Al": [2.84, 2.84, 2.84, 2.84, 2.84, 2.84, 2.84, 2.84, 2.84, 2.84, 2.84, 2.85]}, "guest_Voronoi_volume_A3": 16.2, "largest_move_of_the_host_A": 0.05, "guest_Bader_charge_e": -0.33}}], "at_the_boundary": [{"form": "in place of Sc, 1.0 Å from the plane", "such_places_per_nm2": 1.89, "r²SCAN": {"site_without_the_guest": {"neighbours": "12 Al at a mean 3.08 Å and 4 Sc at a mean 3.75 Å", "Voronoi_volume_A3": 20.9}, "guest_off_that_site_A": 0.63, "guest_to_neighbours_A": {"Al": [2.81, 2.81, 2.86, 2.86, 2.88, 2.88, 3.35, 3.35, 3.35], "Sc": [2.89, 2.96]}, "guest_Voronoi_volume_A3": 20.1, "largest_move_of_the_host_A": 0.1, "guest_Bader_charge_e": -0.36, "segregation_energy_eV": -1.03}}, {"form": "in place of Sc, 1.9 Å from the plane", "such_places_per_nm2": 1.89, "r²SCAN": {"site_without_the_guest": {"neighbours": "10 Al at a mean 2.88 Å and 6 Sc at a mean 3.87 Å", "Voronoi_volume_A3": 18.3}, "guest_off_that_site_A": 0.37, "guest_to_neighbours_A": {"Al": [2.66, 2.67, 2.81, 2.81, 2.84, 2.85, 3.06, 3.06, 3.06, 3.08], "Sc": [3.13, 3.13]}, "guest_Voronoi_volume_A3": 17.6, "largest_move_of_the_host_A": 0.08, "segregation_energy_eV": -0.67}}, {"form": "in place of Sc, 2.4 Å from the plane", "such_places_per_nm2": 1.89, "r²SCAN": {"site_without_the_guest": {"neighbours": "11 Al at a mean 2.95 Å and 6 Sc at a mean 4.00 Å", "Voronoi_volume_A3": 19.0}, "guest_off_that_site_A": 0.6, "guest_to_neighbours_A": {"Al": [2.63, 2.63, 2.66, 2.7, 2.7, 2.92, 2.93, 3.15, 3.16], "Sc": [2.97, 3.61]}, "guest_Voronoi_volume_A3": 17.4, "largest_move_of_the_host_A": 0.19, "segregation_energy_eV": -0.66}}, {"form": "in place of Sc, on the plane (the roomiest site)", "such_places_per_nm2": 1.89, "r²SCAN": {"site_without_the_guest": {"neighbours": "12 Al at a mean 3.08 Å and 5 Sc at a mean 3.83 Å", "Voronoi_volume_A3": 20.9}, "guest_off_that_site_A": 1.29, "guest_to_neighbours_A": {"Al": [2.63, 2.7, 2.7, 2.75, 2.76, 3.23], "Sc": [3.12, 3.12, 3.43]}, "guest_Voronoi_volume_A3": 20.4, "largest_move_of_the_host_A": 0.37, "segregation_energy_eV": -0.59}}, {"form": "in place of Sc, 3.7 Å from the plane", "such_places_per_nm2": 1.89, "r²SCAN": {"site_without_the_guest": {"neighbours": "11 Al at a mean 2.87 Å and 6 Sc at a mean 3.97 Å", "Voronoi_volume_A3": 17.4}, "guest_off_that_site_A": 0.45, "guest_to_neighbours_A": {"Al": [2.66, 2.67, 2.7, 2.71, 2.8, 2.88, 2.98, 2.99, 3.08, 3.09, 3.22], "Sc": [2.96]}, "guest_Voronoi_volume_A3": 16.9, "largest_move_of_the_host_A": 0.1, "guest_Bader_charge_e": -0.59, "segregation_energy_eV": -0.36}}, {"form": "in place of Sc, 3.2 Å from the plane (the tightest site)", "such_places_per_nm2": 1.89, "r²SCAN": {"site_without_the_guest": {"neighbours": "12 Al at a mean 2.91 Å", "Voronoi_volume_A3": 17.4}, "guest_to_neighbours_A": {"Al": [2.79, 2.83, 2.83, 2.83, 2.85, 2.86, 2.88, 2.88, 2.88, 2.88, 2.89, 2.9]}, "guest_Voronoi_volume_A3": 16.5, "largest_move_of_the_host_A": 0.07, "guest_Bader_charge_e": -0.31, "segregation_energy_eV": -0.07}}], "lowest_form": {"segregation_energy_eV": {"r²SCAN": -1.03, "PBEsol": -0.95, "RPBE": -0.87}, "agreement": "The methods agree on the sign. In r²SCAN, PBEsol and RPBE the boundary binds the guest. They span 0.16 eV, or 16% of the largest."}, "cohesion": {"method": "The cell is parted at the weakest cut that was found for the clean boundary (others may be as weak) by 13 Å of vacuum, with a dipole correction, and relaxed. The change in the work of separation is the guest's energy on the faces less that in its lowest form at the boundary (Rice and Wang's measure), so a positive one strengthens it and a negative one embrittles it. This is ideal brittle parting, with no plasticity, and it matters only as far as the guest gathers there. r²SCAN relaxed 3 of the potential's forms on the faces.", "lab_check": "Too few measurements could be compared to pass or fail our changes to cohesion in conducting compounds. r²SCAN had the right sign for 0 of 2 guests that mechanical tests find to strengthen NiAl's boundaries, or for 2 of 2 with the guest left where the cut finds it. No other compound was checked.", "with_the_guest_in_its_lowest_form_on_or_just_under_either_face": {"form": "in place of Sc, 0.5 Å beneath the outermost plane of a face that ends in Al and Sc, though open to the vacuum", "r²SCAN": {"site_without_the_guest": {"neighbours": "8 Al at a mean 2.99 Å"}, "guest_off_that_site_A": 0.39, "guest_to_neighbours_A": {"Al": [2.74, 2.81, 2.82, 2.83, 2.83, 2.84, 2.84, 2.85]}, "largest_move_of_the_host_A": 0.16, "guest_Bader_charge_e": -0.41, "change_in_work_function_eV": 0.23, "segregation_energy_eV": -1.52}, "change_in_work_of_separation_eV_per_guest": {"r²SCAN": -0.49, "PBEsol": -0.56, "RPBE": -0.51}, "at_this_coverage": {"r²SCAN": {"J_m2": -0.07, "percent_of_the_clean_work": -3.2}}, "agreement": "The methods agree on the sign. In r²SCAN, PBEsol and RPBE it lowers the work of separation of the boundary. They span 0.07 eV, or 13% of the largest."}, "with_the_guest_left_where_that_cut_finds_it": "the same form"}, "structure": {"about": "The lowest form at the boundary, relaxed in r²SCAN, in Å, from the guest outwards. The boundary is normal to z.", "cell": [[8.173, 0.0, 0.0], [4.087, 12.923, 0.0], [0.0, 0.0, 29.149]], "atoms": "Zn 0.00 0.00 0.00; Al 2.02 -1.84 0.65; Al -2.02 -1.84 0.65; Al 2.01 1.90 -0.74; Al -2.01 1.90 -0.74; Al 2.08 -0.71 -1.85; Al -2.09 -0.71 -1.85; Sc 0.00 1.19 -2.63; Sc 0.00 -2.72 -1.17; Al 0.00 -2.52 2.21; Al 1.96 1.97 1.88; Al -1.97 1.96 1.87; Al -2.13 -0.50 2.91; Al 2.13 -0.50 2.91; Al 0.00 1.36 3.57; Al 0.00 3.76 -1.26; Al 0.00 -1.39 -3.81; Sc 4.08 0.27 0.62; Al 0.00 3.95 2.31; Al -2.01 4.34 0.50; Al 2.01 4.34 0.50; Al 2.03 3.15 -3.25; Al -2.04 3.15 -3.25; Al 0.00 -1.19 4.84; Al 2.04 0.55 -4.51; Al -2.05 0.55 -4.51; Sc 4.08 1.21 -2.62; Al 2.04 -3.29 -3.19; Al -2.05 -3.29 -3.19; Sc -4.09 -2.72 -1.13; Al -2.06 -4.44 1.64; Al 2.06 -4.44 1.64; Al 2.04 -4.73 -0.88; Al -2.04 -4.73 -0.88; Al -4.09 -2.49 2.19; Al 4.08 1.37 3.51; Sc 2.03 -3.12 4.21; Sc -2.04 -3.12 4.21; Al 4.08 3.72 -1.22; Al 0.00 2.50 -5.19; Al -4.09 -1.39 -3.82; Al 2.05 3.33 4.26; Al -2.05 3.33 4.26; Al 0.00 -5.32 -2.55; Sc 2.04 0.73 5.54; Sc -2.04 0.72 5.54; Al 4.09 3.93 2.28; Al 0.00 -5.08 3.43; Al 2.04 5.68 -1.90; Al -2.04 5.68 -1.90; Sc 0.00 5.07 -3.89; Sc 0.00 6.43 0.24; Sc 0.00 -0.08 -6.44; Al -4.09 -1.20 4.86; Al 2.04 -2.02 -5.81; Al -2.05 -2.02 -5.81; Sc 0.00 -3.96 -5.13; Al 0.00 2.68 6.16; Sc 2.05 5.90 2.95; Sc -2.05 5.90 2.95; Al 4.08 2.50 -5.19; Al 0.00 5.25 4.86; Al -4.09 -5.30 -2.55; Al 0.00 -3.79 6.15; Al 2.04 -1.85 6.82; Al -2.04 -1.85 6.82; Al -4.09 -5.09 3.46; Al 0.00 0.09 7.48; Sc 4.08 6.37 0.24; Sc 4.08 5.06 -3.88; Al 2.04 4.45 -5.82; Al -2.05 4.45 -5.82; Al 2.04 1.86 -7.12; Al -2.04 1.86 -7.12; Sc -4.09 -0.08 -6.46; Sc -4.09 -3.96 -5.14; Al 2.04 -5.90 -4.49; Al -2.05 -5.90 -4.49; Al 4.08 2.67 6.17; Al 0.00 -2.65 -7.74; Al 2.04 -5.71 5.50; Al -2.04 -5.71 5.50; Al 4.09 5.26 4.87; Al -4.09 -3.78 6.15; Sc 2.04 4.62 6.81; Sc -2.04 4.62 6.81; Al 4.08 0.08 7.47; Al 2.04 2.03 8.12; Al -2.05 2.03 8.12; Sc 0.00 3.81 -7.77; Al 2.04 -4.58 -7.09; Al 2.04 -0.72 -8.41; Al -2.04 -4.58 -7.09; Al -2.04 -0.72 -8.41; Al 0.00 6.39 -6.45; Al 0.00 -2.49 8.75; Al -4.09 -2.65 -7.74; Al 0.00 1.22 -9.07; Sc 2.04 -4.43 8.12; Sc -2.04 -4.43 8.12; Sc 4.08 3.81 -7.77; Al 0.00 3.96 8.75; Sc 2.04 -0.56 9.43; Sc -2.04 -0.56 9.43; Al 0.00 -6.36 7.45; Al 4.08 6.39 -6.45; Al -4.09 -2.49 8.75; Al 4.08 1.22 -9.07; Al 0.00 1.38 10.08; Al -2.05 5.76 -8.41; Al 2.04 5.76 -8.41; Sc 0.00 -5.21 -9.02; Al 2.04 3.18 -9.71; Al -2.04 3.18 -9.71; Sc 0.00 -1.37 -10.34; Al 4.09 3.96 8.75; Al 2.04 -3.30 -9.71; Al -2.04 -3.30 -9.70; Al -4.09 -6.36 7.45; Al 4.09 1.38 10.08; Sc -4.09 -5.21 -9.02; Sc -4.09 -1.37 -10.34; Al 0.00 -5.07 10.06; Al 2.04 5.91 9.38; Al -2.05 5.91 9.38; Al 2.04 0.59 -11.13; Al -2.04 0.59 -11.13; Sc 2.04 3.33 10.69; Sc -2.04 3.33 10.69; Al 2.04 -3.14 10.75; Al -2.05 -3.14 10.75; Al 0.00 -1.25 11.37; Al 0.00 5.12 -10.30; Sc 0.00 2.55 -11.61; Al -4.09 -5.07 10.05; Al -4.09 -1.24 11.37; Al 4.09 5.12 -10.30; Al 2.04 0.78 12.03; Al -2.04 0.78 12.03; Al 0.00 -4.00 -11.70; Al 0.00 5.24 11.32; Sc 4.09 2.55 -11.61; Al -2.04 -5.80 -11.06; Al 2.04 -5.80 -11.06; Al 2.04 -2.04 -12.36; Al -2.04 -2.04 -12.36; Al 0.00 -0.04 -12.91; Al 0.00 2.69 12.66; Al -4.09 -4.00 -11.70; Al 4.09 5.24 11.32; Al 2.04 4.49 -12.32; Al -2.04 4.49 -12.32; Al 0.00 -3.85 12.78; Sc -2.04 -5.74 11.92; Sc 2.04 -5.74 11.93; Al -4.09 -0.04 -12.91; Al 4.08 2.69 12.66; Sc -2.04 -1.81 13.38; Sc 2.04 -1.81 13.38; Al 0.00 0.17 13.70; Al -4.09 -3.85 12.78; Al 0.00 -2.60 -13.94; Al 0.00 6.39 -12.70; Al 2.04 4.66 13.34; Al -2.04 4.66 13.33; Al 4.09 0.17 13.70; Sc 2.04 1.98 -14.34; Sc -2.04 1.98 -14.34; Al 0.00 4.02 -14.11; Al -4.09 -2.60 -13.94; Al 4.09 6.39 -12.70; Sc 2.04 -4.73 -13.99; Sc -2.04 -4.73 -13.99; Al 4.09 4.02 -14.11; Al 0.00 -6.46 13.80; Al -4.09 -6.46 13.80"}, "run_times": ["relaxations with the learned potential PET-MAD, which propose the guest's sites, 3 runs (108 to 176 atoms): 74 to 254 s each on 16 vCPUs (AMD EPYC).", "r²SCAN relaxation, 17 runs (108 to 176 atoms): 44 to 687 s each on 8 vCPUs (AMD EPYC, AMD EPYC 9755, Intel Xeon, Intel Xeon 6975P-C).", "r²SCAN single point, with a search for lower electronic states, in the DFT code, 2 runs (108 atoms): 219 to 261 s each on 8 vCPUs (AMD EPYC).", "PBEsol stresses of the perfect crystal, for its lattice, in the DFT code (4 atoms): 5 s on 16 vCPUs (AMD EPYC).", "PBEsol single point, with a search for lower electronic states, in the DFT code, 2 runs (108 atoms): 71 to 86 s each on 8 vCPUs (AMD EPYC).", "RPBE stresses of the perfect crystal, for its lattice, in the DFT code (4 atoms): 5 s on 16 vCPUs (AMD EPYC).", "RPBE single point, with a search for lower electronic states, in the DFT code, 2 runs (108 atoms): 102 to 107 s each on 8 vCPUs (AMD EPYC).", "r²SCAN single point, with a search for lower electronic states, in the DFT code, 8 runs (176 atoms): 391 to 1,065 s each on 16 vCPUs (AMD EPYC, AMD EPYC 9755, Intel Xeon).", "PBEsol single point, with a search for lower electronic states, in the DFT code, 4 runs (176 atoms): 22 to 25 s each on one H100.", "RPBE single point, with a search for lower electronic states, in the DFT code, 4 runs (176 atoms): 26 to 37 s each on one H100.", "r²SCAN single point, with a search for lower electronic states, in the DFT code, 2 runs (176 atoms): 50 to 61 s each on one H100."]}